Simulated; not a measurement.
{"material": "amorphous BTbO₃ on GaAs", "family": "amorphous insulators on silicon, germanium and other cubic channels", "design": {"channel": "GaAs", "host": "B", "guest": "Tb", "share": 0.5, "nitrogen": 0}, "what": "one cell of amorphous BTbO₃", "formula": "Tb22B22O66", "method": "Quenched from the melt with the learned potential PET-MAD, which also gave the vibrations, and relaxed with its cell in r²SCAN (our DFT code). The gap with vibrations is from one snapshot, so its difference from the gap at rest is noisy. A gap is at Γ. It passes over one filled level for every 20 anions, and up to as many empty ones that are spread over fewer than ten atoms. The optical permittivity is from r²SCAN in VASP.", "check_against_measurements": {"summary": "This method failed its check, against internal photoemission from one group on 12 channels and photoemission from seven groups on silicon. Between channels, a change in the insulator's conduction edge over the channel's valence edge was 0.68 eV off (root mean square), where 0.5 was allowed and predicting no change gives 0.70. A change of insulator was 0.69 eV off for electrons, against 0.64, and 0.87 for holes, against 0.92. Without silica, both were about twice as far off as predicting no change. Against internal photoemission, the conduction edges of insulators other than silica lay 0.5 eV too low on silicon, on average, and 0.5 eV too high on germanium. Barriers for holes were 0.7 eV too high on average, and Al₂O₃'s and HfO₂'s on silicon 0.9 to 2.3 eV too high. Nine of the alloy channels weren't compared, SiGe among them. The channel's gap, which the barrier for electrons subtracts, is unchecked, as are the density, the permittivity and the bonds.", "properties": {}}, "known_limit": "Where our DFT code holds a lanthanide's 4f shell in the core, it uses pslibrary's PAW files with an added f projector. That projector was set by agreement with VASP, so a repeat in VASP isn't wholly independent.", "caveats": ["The learned potential treated Tb as Y. DFT has Tb with its 4f shell in the core, so the edges leave out any 4f levels.", "By our own rule, a cell is partly crystallised if its cations' strongest Bragg peak is over half a perfect crystal's. Glassy ones have 0.15 to 0.4 of it, and some lie between.", "The hybrid's gaps of these glasses can miss those of real films by about 2 eV either way. Silica's is 9.9 eV against a measured 8.9 (Afanas'ev and Stesmans, 2000)."], "quench_ps": 13.8, "partly_crystallised": false, "density_g_cm3": 5.774, "optical_permittivity_zz": 3.173, "gap_ev": {"r2scan": 4.936, "hse06": 6.042, "dielectric_dependent_pbe0": 7.42, "dielectric_dependent_pbe0_with_vibrations": 7.171}, "cations": {"B": {"anions_around": 3.045, "median_bond_angstrom": 1.378}, "Tb": {"anions_around": 7.682, "median_bond_angstrom": 2.362}}, "largest_force_left_ev_angstrom": 0.063, "structure_from_learned_potential": {"lattice_angstrom": [[11.139, 0.0, 0.0], [0.0, 11.139, 0.0], [0.0, 0.0, 11.139]], "sites_fractional": [["O", 0.4809, 0.5864, 0.5016], ["B", 0.6156, 0.3633, 0.8776], ["O", 0.5711, 0.3901, 0.2082], ["O", 0.0176, 0.3863, 0.6286], ["B", 0.3092, 0.2221, 0.7446], ["O", 0.5294, 0.2456, 0.4359], ["B", 0.4412, 0.5122, 0.8086], ["O", 0.7609, 0.8025, 0.87], ["O", 0.5929, 0.9103, 0.015], ["Tb", 0.7912, 0.7027, 0.2316], ["O", 0.157, 0.8101, 0.444], ["Tb", 0.6027, 0.0864, 0.3365], ["O", 0.0636, 0.9798, 0.0913], ["Tb", 0.3165, 0.2105, 0.4582], ["O", 0.9581, 0.4408, 0.4304], ["O", 0.5161, 0.4198, 0.8346], ["O", 0.8311, 0.1336, 0.6833], ["Tb", 0.5086, 0.0775, 0.9397], ["B", 0.3587, 0.8105, 0.6078], ["O", 0.1278, 0.6031, 0.5065], ["O", 0.3611, 0.2758, 0.6464], ["B", 0.946, 0.4581, 0.5526], ["B", 0.6744, 0.4523, 0.2717], ["O", 0.6951, 0.382, 0.3941], ["Tb", 0.5616, 0.1715, 0.6635], ["O", 0.1986, 0.2656, 0.7847], ["O", 0.4184, 0.4537, 0.3465], ["O", 0.6554, 0.9089, 0.2229], ["B", 0.5745, 0.887, 0.1328], ["Tb", 0.8006, 0.0066, 0.8362], ["O", 0.7923, 0.7206, 0.4311], ["O", 0.3959, 0.8548, 0.4979], ["Tb", 0.6755, 0.5747, 0.517], ["O", 0.0061, 0.0968, 0.2604], ["O", 0.8552, 0.8345, 0.0578], ["Tb", 0.2045, 0.4556, 0.6376], ["O", 0.0543, 0.0607, 0.8187], ["Tb", 0.0329, 0.1943, 0.6639], ["O", 0.7573, 0.1591, 0.2499], ["B", 0.8105, 0.1225, 0.5607], ["O", 0.7784, 0.4235, 0.2001], ["B", 0.1803, 0.7116, 0.5117], ["Tb", 0.0465, 0.9827, 0.4371], ["O", 0.631, 0.3513, 0.592], ["O", 0.959, 0.6282, 0.1555], ["O", 0.1569, 0.1118, 0.5365], ["O", 0.4573, 0.8422, 0.1557], ["Tb", 0.8761, 0.7155, 0.6978], ["B", 0.0366, 0.5628, 0.8494], ["O", 0.1801, 0.9812, 0.2741], ["O", 0.149, 0.8758, 0.8729], ["O", 0.867, 0.5374, 0.6019], ["O", 0.4034, 0.7735, 0.9556], ["B", 0.0322, 0.2896, 0.113], ["Tb", 0.8935, 0.2909, 0.3211], ["O", 0.1927, 0.6281, 0.9817], ["O", 0.9091, 0.1495, 0.4892], ["O", 0.9145, 0.289, 0.0786], ["O", 0.3178, 0.4889, 0.8124], ["O", 0.0418, 0.4538, 0.9077], ["O", 0.2666, 0.725, 0.607], ["O", 0.6875, 0.7107, 0.6626], ["Tb", 0.0477, 0.7699, 0.041], ["B", 0.4613, 0.3807, 0.2627], ["O", 0.7336, 0.6626, 0.0349], ["O", 0.6597, 0.5728, 0.3035], ["B", 0.7793, 0.7639, 0.9852], ["Tb", 0.3089, 0.8259, 0.3039], ["B", 0.6154, 0.3272, 0.4747], ["O", 0.4355, 0.0579, 0.5644], ["O", 0.7085, 0.412, 0.9394], ["O", 0.9567, 0.882, 0.7762], ["O", 0.2064, 0.7255, 0.1646], ["O", 0.3634, 0.2304, 0.0234], ["O", 0.6101, 0.2391, 0.8703], ["B", 0.8646, 0.8176, 0.437], ["Tb", 0.2773, 0.7091, 0.8186], ["B", 0.4126, 0.5658, 0.4058], ["Tb", 0.1464, 0.4972, 0.3311], ["O", 0.3861, 0.2837, 0.2308], ["O", 0.3982, 0.8455, 0.7136], ["O", 0.8922, 0.8754, 0.3271], ["Tb", 0.5733, 0.791, 0.8009], ["O", 0.35, 0.9716, 0.0215], ["O", 0.9173, 0.8573, 0.54], ["O", 0.4134, 0.0095, 0.3613], ["O", 0.247, 0.5093, 0.145], ["O", 0.9484, 0.6421, 0.8907], ["B", 0.0903, 0.0234, 0.2044], ["B", 0.4017, 0.8608, 0.0367], ["B", 0.0556, 0.9355, 0.8172], ["Tb", 0.2245, 0.401, 0.9716], ["O", 0.7731, 0.0893, 0.0047], ["O", 0.5285, 0.1539, 0.1351], ["O", 0.4703, 0.6244, 0.7822], ["O", 0.6114, 0.0041, 0.7822], ["O", 0.3622, 0.1288, 0.8043], ["O", 0.6999, 0.0928, 0.5176], ["B", 0.4237, 0.2207, 0.1283], ["B", 0.2238, 0.6208, 0.1018], ["O", 0.0591, 0.3481, 0.2196], ["O", 0.2168, 0.3732, 0.4598], ["B", 0.4177, 0.9769, 0.4802], ["Tb", 0.2043, 0.0855, 0.9493], ["Tb", 0.7107, 0.2604, 0.0804], ["Tb", 0.8493, 0.0051, 0.1628], ["O", 0.3216, 0.6367, 0.3639], ["Tb", 0.8719, 0.5, 0.0274], ["O", 0.1219, 0.2424, 0.0429], ["O", 0.1045, 0.5993, 0.7545]]}, "structure_after_r2scan": {"lattice_angstrom": [[11.179, 0.175, 0.089], [0.175, 11.017, 0.155], [0.089, 0.155, 11.191]], "sites_fractional": [["O", 0.4726, 0.5861, 0.5135], ["B", 0.6253, 0.3656, 0.8686], ["O", 0.5673, 0.3979, 0.2098], ["O", 0.0185, 0.3878, 0.6285], ["B", 0.3106, 0.2221, 0.7414], ["O", 0.5372, 0.2391, 0.4371], ["B", 0.4461, 0.5087, 0.803], ["O", 0.7619, 0.8022, 0.8621], ["O", 0.5937, 0.9029, 0.0112], ["Tb", 0.7845, 0.7078, 0.233], ["O", 0.1571, 0.811, 0.4432], ["Tb", 0.6096, 0.0739, 0.3439], ["O", 0.0625, 0.981, 0.0915], ["Tb", 0.3201, 0.2118, 0.4525], ["O", 0.9548, 0.4412, 0.43], ["O", 0.5328, 0.4198, 0.8063], ["O", 0.8307, 0.1346, 0.6824], ["Tb", 0.5148, 0.0834, 0.947], ["B", 0.3549, 0.8061, 0.606], ["O", 0.1226, 0.605, 0.5105], ["O", 0.3594, 0.2759, 0.64], ["B", 0.9443, 0.4584, 0.5518], ["B", 0.6711, 0.4562, 0.2726], ["O", 0.6964, 0.3793, 0.3882], ["Tb", 0.5588, 0.1705, 0.6623], ["O", 0.1962, 0.2578, 0.7787], ["O", 0.428, 0.4459, 0.3662], ["O", 0.6558, 0.8979, 0.2176], ["B", 0.5749, 0.8793, 0.1292], ["Tb", 0.7995, 0.0074, 0.8391], ["O", 0.7841, 0.7265, 0.4325], ["O", 0.3935, 0.8508, 0.4954], ["Tb", 0.6709, 0.5742, 0.522], ["O", 0.0066, 0.1019, 0.258], ["O", 0.8564, 0.8433, 0.0432], ["Tb", 0.2052, 0.4523, 0.6377], ["O", 0.0447, 0.0624, 0.8228], ["Tb", 0.0315, 0.1917, 0.6588], ["O", 0.7559, 0.1582, 0.2524], ["B", 0.8115, 0.1199, 0.5618], ["O", 0.7742, 0.4294, 0.1966], ["B", 0.178, 0.7111, 0.5141], ["Tb", 0.0457, 0.9847, 0.4338], ["O", 0.6338, 0.3494, 0.5859], ["O", 0.9578, 0.6304, 0.1596], ["O", 0.1587, 0.1099, 0.531], ["O", 0.4583, 0.8373, 0.1538], ["Tb", 0.8723, 0.7174, 0.6944], ["B", 0.0395, 0.562, 0.8539], ["O", 0.1814, 0.9823, 0.2697], ["O", 0.1481, 0.8768, 0.8732], ["O", 0.8633, 0.5375, 0.6016], ["O", 0.3997, 0.7729, 0.9575], ["B", 0.03, 0.2875, 0.1103], ["Tb", 0.8916, 0.2918, 0.3167], ["O", 0.1959, 0.6245, 0.9886], ["O", 0.9087, 0.1496, 0.4881], ["O", 0.9116, 0.277, 0.0831], ["O", 0.3254, 0.4784, 0.8151], ["O", 0.0453, 0.4522, 0.9161], ["O", 0.2625, 0.7224, 0.6084], ["O", 0.6819, 0.7109, 0.6637], ["Tb", 0.0479, 0.7694, 0.0424], ["B", 0.4617, 0.383, 0.2709], ["O", 0.7377, 0.6689, 0.0354], ["O", 0.6549, 0.5769, 0.3073], ["B", 0.7818, 0.7688, 0.9792], ["Tb", 0.3105, 0.8249, 0.3036], ["B", 0.619, 0.3235, 0.4706], ["O", 0.4396, 0.052, 0.5616], ["O", 0.7097, 0.4183, 0.9348], ["O", 0.961, 0.8824, 0.7675], ["O", 0.2055, 0.7246, 0.1686], ["O", 0.3696, 0.2409, 0.0309], ["O", 0.6199, 0.2406, 0.8721], ["B", 0.86, 0.8197, 0.4345], ["Tb", 0.2769, 0.7059, 0.82], ["B", 0.41, 0.5613, 0.417], ["Tb", 0.1359, 0.5049, 0.3305], ["O", 0.3873, 0.288, 0.2392], ["O", 0.3931, 0.8428, 0.7094], ["O", 0.8885, 0.8777, 0.3234], ["Tb", 0.5695, 0.794, 0.8041], ["O", 0.3518, 0.975, 0.0219], ["O", 0.9137, 0.8563, 0.535], ["O", 0.4132, 0.0107, 0.3595], ["O", 0.2585, 0.508, 0.1537], ["O", 0.9516, 0.6449, 0.893], ["B", 0.0909, 0.0262, 0.2016], ["B", 0.4009, 0.8601, 0.0365], ["B", 0.0531, 0.9358, 0.8159], ["Tb", 0.2297, 0.4025, 0.9841], ["O", 0.7584, 0.0899, 0.0068], ["O", 0.5302, 0.1549, 0.1436], ["O", 0.4669, 0.626, 0.7884], ["O", 0.6108, 0.006, 0.7841], ["O", 0.3729, 0.1355, 0.8067], ["O", 0.7047, 0.0838, 0.5217], ["B", 0.4264, 0.2256, 0.1363], ["B", 0.2296, 0.6199, 0.1078], ["O", 0.0533, 0.3602, 0.2063], ["O", 0.2116, 0.3751, 0.4557], ["B", 0.4172, 0.974, 0.478], ["Tb", 0.2017, 0.085, 0.9418], ["Tb", 0.7035, 0.2665, 0.0821], ["Tb", 0.854, 0.0102, 0.157], ["O", 0.319, 0.6307, 0.3681], ["Tb", 0.8725, 0.5018, 0.0297], ["O", 0.123, 0.238, 0.0442], ["O", 0.1088, 0.5956, 0.7589]]}, "run_times": ["r²SCAN and HSE06 on the channel's crystal in our DFT code (8 atoms): 46 s on 16 vCPUs (Intel Xeon).", "melt, quench and vibrations of the glass with PET-MAD, 6 runs (110 atoms): 1,417 to 1,731 s each on 4 vCPUs (Intel Xeon).", "r²SCAN relaxation of the glass in our DFT code, 6 runs (110 atoms): 133 to 554 s each on 16 vCPUs (AMD EPYC, Intel Xeon).", "levels of the glass in our DFT code, once with HSE06 and twice with dielectric-dependent PBE0, 6 runs (110 atoms): 217 to 412 s each on 16 vCPUs (AMD EPYC).", "melt and quench of the insulator on the channel with PET-MAD, 10 runs (240 atoms): 623 to 1,440 s each on 16 vCPUs (AMD EPYC, Intel Xeon).", "r²SCAN relaxation of the stack in our DFT code, 10 runs (240 atoms): 239 to 449 s each on 16 vCPUs (AMD EPYC)."]}